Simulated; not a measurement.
{"property": "capture of carriers at a defect's level", "host": "4H-SiC", "formula": "SiC", "space_group": "P6_3mc", "defect": "O on a site of C next to a vacancy of Si", "symbol": "O_C–v_Si", "level": "(-1/-2)", "lies_on": "the hexagonal site of C and the quasi-cubic site of Si", "series": ["Capture at the levels of O_C–v_Si in 4H-SiC", "Capture at the (-1/-2) level of O_C in 4H-SiC, alone and with a neighbouring defect", "Capture at the (-1/-2) level of v_Si in 4H-SiC, alone and with a neighbouring defect"], "method": "Every value is calculated by DFT, and not measured, in our plane-wave PAW DFT code. Each is under its method's name: the screened hybrid HSE06; DD-r²SCAN, which is r²SCAN with a share of 1/ε∞ = 0.151 of unscreened exact exchange; the middle-range hybrid HISS; or plain r²SCAN, whose gap is too narrow. The cell has 160 sites, on r²SCAN's lattice, with a shifted 2×2×2 k-mesh and smooth cutoffs centred on 510 eV (HSE06 and HISS) and 540 eV (DD-r²SCAN and r²SCAN). Each charge's start came from a search of many sites, shapes and spins in r²SCAN and HSE06, on an earlier build. HSE06 relaxed those starts. To find two states that a downhill path joins, one charge's structure is then given the other charge and relaxed. Each method relaxed both states at those spins, and followed each along the line through the minima, with closed shells kept unpolarised. Lower electronic states were searched for at both minima's structures, and not at the other points. The points take a looser SCF tolerance than the default, which moved a test's energy by under 0.2 meV. Where the carrier leaves its orbital on the defect, the difference of the two curves is extended as a straight line. Levels have Kumagai and Oba's correction (Phys. Rev. B 89, 195205), and count from that method's own band edges. The ions beyond the cell are added, as a second vibration that a point charge displaces, to the relaxation energies, Huang–Rhys factors, light, barriers and cross-sections. Cross-sections follow Alkauskas, Yan and Van de Walle (Phys. Rev. B 90, 075202), on each method's anharmonic curves. All take HSE06's electron–phonon coupling with the bands within 26 meV of the edge, uncorrected for the cell's charge, and a point charge's Sommerfeld factor at HSE06's harmonic mean mass. That analysis is by our own code. There is no spin–orbit coupling, dispersion term, vibrational entropy or narrowing of the gap by vibrations.", "lab_check": {"result": "This kind missed most of the marks that were set before it was compared with measurements. Only its levels passed. The figures are HSE06's, mostly for Si, Ge and GaN, and no gate oxide or silicon nitride was checked.", "levels": "Passed in HSE06 and DD-r²SCAN, and missed in the other two. 55 of 57 were found, and missed by 0.13 eV on average (10% of the gap), and by up to 0.67. DD-r²SCAN's missed by 0.13, HISS's by 0.18 and r²SCAN's by 0.28. Differences within a host missed by 0.14 eV, which is 90% of their mean size, though those over 0.2 eV had the right sign in 93% of pairs. The only three in oxides (Ga₂O₃ and ZnO) were all about 0.4 eV too shallow (34 to 71% of their depth). HSE06's gaps of GaN and AlN are 8% too narrow, and the other hybrids' 5 to 16% too wide. Oxides' gaps may be further off.", "relaxation_energies": "Missed. 20 were too large by 0.17 eV on average (53% of the measured mean), as an offset and not a factor, and the other hybrids' were larger still. In GaN about 0.07 eV of that comes from how the measured ones are defined. Changes within a host were good to 28%, and those over 0.1 eV had the right sign in 96% of pairs. Ten phonon energies were 37% too low, largely as they leave out the ions beyond the cell.", "light": "Missed. All 16 energies were too low, by 0.45 eV on average (17%; DD-r²SCAN's missed by 12% and HISS's by 11%) and by up to 1.3 in ZnO, though changes over 0.2 eV within a host all had the right sign. Ten widths in GaN were within 11% on average, but their order was unreliable.", "cross_sections": "Missed badly. 30 of 44 got a value. The 16 that release under three times their relaxation energy were off by a median factor of 10, and by up to 10⁵. The other 14 were off by a median factor of about 6,000, and by up to 10¹⁰ or more, nearly all too low, as were all 7 at attractive centres.", "barriers": "Missed. The cross-sections' own had a value for only 11, which missed by 0.02 eV on average, or as much as their size. Of the 16 classical barriers on the curves, 8 were under 0.1 eV, and the rest were 0.12 to 2.3 eV. So a high barrier or a small cross-section here doesn't show that the real capture is slow."}, "known_error": "A random sample, of 69 levels of 25 defects, was repeated in HSE06 in a cell about twice as large, at one k-point. In gaps over 2 eV the levels moved by 0.3% of the gap on average, the relaxation energies by 1.5% of their mean and the barriers by 5% of theirs. In narrower gaps those were 1.3%, 7% and 27%, the last mostly in a few cases. Cross-sections typically moved under twofold, but at worst by over 10⁵ (in Ge). By the later, fuller set of those repeats, about one in nine distances between the minima, and one in seven Huang–Rhys factors, moved by 10% or more. Searching 26 crossings in all coordinates changed their barriers by about 20% of their mean, and lowered 5 by over 0.1 eV. In a small cell, VASP's HSE06 repeated 172 sums of the two relaxation energies to 0.3% of their mean in the wider gaps, and to 0.5% in the narrower. In one more it ended in another electronic state, and was 55% higher. A barrier that rests on an extended curve is rough. Searching 61 defects again, with three times the random moves, found a lower state at 7 of their 183 stable charges (4%).", "definitions": "Q is the mass-weighted distance along the straight line from the higher charge's minimum (x = 0) to the lower's (x = 1). A charge's relaxation energy is its energy at the other's structure above its own minimum. Its phonon energy is from the cell's curvature along Q about that minimum, and its Huang–Rhys factor counts the phonons in its relaxation. A barrier on the curves is the least classical energy at which the two states meet, with the carrier at its band's edge. Tunnelling or a crossing off the line can make a real activation energy far lower, and a repulsive centre's field adds to it. Marcus's is (released − λ)²/4λ, for the mean relaxation energy λ, where the two are within twofold. A capture is inverted if it releases more than the final charge's relaxation energy. Light's energies are vertical ones, between the level and that band's edge. They're given where they lie in the gap and both charges keep the carrier on the defect, and don't show that it glows. A width is at half height, for a Gaussian. It takes one vibration along the line for all those in the cell, and so is narrower than they would give wherever soft and stiff ones both take part. A cross-section is for direct capture by many phonons alone, into one final structure, and is the coefficient over √(3kT/m), with the density-of-states mass. It leaves out capture through excited or hydrogen-like states, other vibrations, Auger capture and light, so a real one can be far larger. The carrier is taken to be in its band, though many oxides trap holes by themselves. A host's atom between the sites, with an empty site beside it, has sometimes just swung aside by about 1 Å, with its bonds whole. A small v is a vacancy.", "notes_with_values_in_HSE06_unless_they_name_another_method": ["Some of these results are doubtful; see the notes after them."], "band_gap_eV": {"HSE06": 3.14, "DD-r²SCAN": 3.5, "HISS": 3.68, "r²SCAN": 2.61}, "level_above_valence_band_eV": {"HSE06": 2.32, "DD-r²SCAN": 2.51, "HISS": 2.7, "r²SCAN": 1.98}, "distance_between_the_minima_u½Å": {"HSE06": 0.75, "DD-r²SCAN": 0.77, "HISS": 0.8, "r²SCAN": 0.69}, "longest_move_of_an_atom_Å": {"HSE06": 0.07, "DD-r²SCAN": 0.07, "HISS": 0.08, "r²SCAN": 0.07}, "part_of_each_relaxation_energy_from_ions_beyond_the_cell_eV": 0.09, "states": [{"charge": -1, "net_spin_μB": 1, "structure_in_HSE06": "One O lies 0.33 Å from a 4-fold site of C, with 3 Si at 1.82 to 1.83 Å. A 4-fold site of Si is empty, 2.21 Å from the O.", "relaxation_energy_eV": {"HSE06": 0.35, "DD-r²SCAN": 0.39, "HISS": 0.46, "r²SCAN": 0.29}, "phonon_energy_meV": {"HSE06": 64, "DD-r²SCAN": 66, "HISS": 69, "r²SCAN": 62}, "Huang_Rhys_factor": {"HSE06": 4.9, "DD-r²SCAN": 5.3, "HISS": 6.0, "r²SCAN": 4.0}}, {"charge": -2, "net_spin_μB": 0, "structure_in_HSE06": "One O lies 0.33 Å from a 4-fold site of C, with 3 Si at 1.82 to 1.83 Å. A 4-fold site of Si is empty, 2.21 Å from the O.", "relaxation_energy_eV": {"HSE06": 0.4, "DD-r²SCAN": 0.42, "HISS": 0.47, "r²SCAN": 0.35}, "phonon_energy_meV": {"HSE06": 69, "DD-r²SCAN": 70, "HISS": 73, "r²SCAN": 69}, "Huang_Rhys_factor": {"HSE06": 5.2, "DD-r²SCAN": 5.5, "HISS": 6.0, "r²SCAN": 4.5}}], "electron_capture": {"reaction": "O_C–v_Si(-1) + e⁻ → O_C–v_Si(-2)", "centre": "repulsive", "energy_released_eV": {"HSE06": 0.82, "DD-r²SCAN": 0.99, "HISS": 0.98, "r²SCAN": 0.63}, "barrier_on_the_curves_eV": {"r²SCAN": 0.05}, "Marcus's_barrier_eV": {"HSE06": 0.13, "DD-r²SCAN": 0.21, "HISS": 0.14, "r²SCAN": 0.07}, "emitted_light_eV": {"HSE06": 0.42, "DD-r²SCAN": 0.57, "HISS": 0.51, "r²SCAN": 0.28}, "its_width_at_0_K_eV": {"DD-r²SCAN": 0.43}, "absorbed_light_that_frees_the_carrier_eV": {"HSE06": 1.17, "DD-r²SCAN": 1.38, "HISS": 1.44, "r²SCAN": 0.92}, "direct_multiphonon_cross_section_at_300_K_cm²": {"HSE06": 3e-19, "DD-r²SCAN": 1.2e-19, "HISS": 2e-19, "r²SCAN": 5.1e-19}, "its_range_among_the_hybrids_in_decades": 0.4, "in_HSE06": {"coupling_eV_per_u½Å": 0.03, "coupling_taken_at": "O_C–v_Si(-1)", "Sommerfeld_factor_at_300_K": 0.014, "coefficient_at_300_K_cm³_per_s": 5.9e-12, "cross_section_cm²": {"150 K": 7e-20, "450 K": 6.9e-19}, "its_activation_energy_near_300_K_eV": 0.05}}, "hole_capture": {"reaction": "O_C–v_Si(-2) + h⁺ → O_C–v_Si(-1)", "centre": "attractive", "energy_released_eV": {"HSE06": 2.32, "DD-r²SCAN": 2.51, "HISS": 2.7, "r²SCAN": 1.98}, "barrier_rests_on_an_extended_curve_in": "HSE06, DD-r²SCAN, HISS and r²SCAN", "barrier_on_the_curves_eV": {"HSE06": "over 2.5", "DD-r²SCAN": "over 2.5", "HISS": "over 2.5", "r²SCAN": "over 2.5"}, "Marcus's_barrier_eV": {"HSE06": "over 2.5", "DD-r²SCAN": "over 2.5", "HISS": "over 2.5", "r²SCAN": 2.16}, "emitted_light_eV": {"HSE06": 1.97, "DD-r²SCAN": 2.12, "HISS": 2.24, "r²SCAN": 1.69}, "its_width_at_0_K_eV": {"DD-r²SCAN": 0.39, "HISS": 0.44}, "absorbed_light_that_frees_the_carrier_eV": {"HSE06": 2.72, "DD-r²SCAN": 2.93, "HISS": 3.17, "r²SCAN": 2.33}, "doubts_on_the_cross_section": "In HSE06 the capture releases over three times its relaxation energy, where one vibration gives far too little, and other routes usually take over. An attractive centre often captures much faster through its hydrogen-like states.", "direct_multiphonon_cross_section_at_300_K_cm²": {"HSE06": "under 1e-24", "DD-r²SCAN": "under 1e-24", "HISS": "under 1e-24", "r²SCAN": 2.8e-23}, "in_HSE06": {"coupling_eV_per_u½Å": 0.04, "coupling_taken_at": "O_C–v_Si(-1)", "Sommerfeld_factor_at_300_K": 27.0}}, "agreement_between_methods": {"the_level_lies": {"in the gap's upper half": "HSE06, DD-r²SCAN, HISS and r²SCAN"}, "the_lower_barrier_on_the_curves_is": {"the electron's": "HSE06, DD-r²SCAN, HISS and r²SCAN"}, "the_electron's_capture_is": {"inverted": "HSE06, DD-r²SCAN, HISS and r²SCAN"}, "the_hole's_capture_is": {"inverted": "HSE06, DD-r²SCAN, HISS and r²SCAN"}, "range_of_λ_among_the_hybrids_as_percent_of_its_mean": 21}, "atoms_in_HSE06": {"orbital_that_takes_the_carrier": "By Löwdin's projections at x = 0.5 and one k-point, which can make like atoms differ, it has 57% on C3 (mostly p), 7% on C2 (mostly p) and 6% on C1 (mostly p), and 4% on the half of the atoms that is furthest from the defect.", "bonds_and_near_distances_that_change_most_Å_from_-1_to_-2": ["Si6–C3 1.838 → 1.773", "Si4–C3 1.828 → 1.769", "C3–Si5 1.832 → 1.782", "C2–C1 3.317 → 3.353", "C3–C1 3.326 → 3.356", "Si6–C4 1.887 → 1.917", "C3–O1 3.518 → 3.491", "Si4–C5 1.876 → 1.902", "C6–Si5 1.881 → 1.906"], "shortest_distances_between_a_vacancy's_neighbours_Å": ["C–C 3.32 → 3.35 (3.08 in the perfect crystal)", "C–C 3.33 → 3.36 (3.08 in the perfect crystal)", "C–C 3.37 → 3.39 (3.08 in the perfect crystal)", "C–O 3.45 → 3.47 (3.08 in the perfect crystal)", "C–O 3.48 → 3.49 (3.08 in the perfect crystal)", "C–O 3.52 → 3.49 (3.08 in the perfect crystal)"], "columns": "atom | place at x = 0, in Å from the defect's middle | move to x = 1, in Å | moments at x = 0 and 1, in μB | Bader charges likewise", "nearest_atoms": ["O1 | 0.00 -1.04 -0.37 | 0.00 0.01 0.00 | 0.00 0.00 | -1.71 -1.71", "Si1 | -1.55 -1.66 0.37 | -0.01 0.02 -0.01 | 0.00 0.00 | 2.93 2.93", "Si2 | 0.00 -0.76 -2.18 | 0.00 0.02 0.00 | 0.00 0.00 | 2.92 2.92", "Si3 | 1.56 -1.65 0.37 | 0.00 0.01 0.00 | 0.00 0.00 | 2.93 2.93", "C1 | -0.02 1.05 2.38 | 0.02 -0.01 0.03 | 0.05 0.00 | -2.74 -2.77", "C2 | 1.66 2.02 -0.31 | 0.03 0.00 0.00 | 0.05 0.00 | -2.75 -2.79", "C3 | -1.70 2.04 -0.32 | 0.01 -0.02 0.00 | 0.54 0.00 | -2.30 -2.79", "Si4 | -3.06 1.04 0.40 | 0.03 0.04 -0.04 | 0.05 0.00 | 2.88 2.88", "Si5 | -1.51 3.72 0.39 | -0.02 -0.06 -0.03 | 0.04 0.00 | 2.88 2.88", "Si6 | -1.53 1.94 -2.14 | -0.02 0.00 0.06 | 0.05 0.00 | 2.86 2.86", "C4 | 0.01 1.02 -2.73 | -0.01 0.01 -0.01 | 0.02 0.00 | -2.83 -2.84", "C5 | -3.08 1.04 2.27 | 0.00 0.00 -0.01 | 0.00 0.00 | -2.87 -2.87", "C6 | -1.54 3.72 2.27 | 0.00 -0.01 -0.01 | 0.00 0.00 | -2.87 -2.87"]}, "curves_in_HSE06": {"columns": "x | Q in u½Å | the cell's energy in eV above its own minimum, of O_C–v_Si(-1) | of O_C–v_Si(-2). Brackets mark a point that the curve leaves out, as one charge's electrons are changing their state there or before it, and a dash one that wasn't obtained.", "points": ["-3.15 | -2.36 | 2.585 | 4.452", "-2.28 | -1.71 | 1.390 | 2.941", "-1.48 | -1.11 | 0.594 | 1.754", "-0.71 | -0.53 | 0.139 | 0.870", "0.00 | 0.00 | 0.000 | 0.307", "0.25 | 0.19 | 0.017 | 0.175", "0.50 | 0.37 | 0.069 | 0.079", "0.75 | 0.56 | 0.155 | 0.020", "1.00 | 0.75 | (0.264) | 0.000", "1.66 | 1.25 | (0.486) | 0.146", "2.34 | 1.75 | – | 0.611", "3.01 | 2.25 | – | 1.411", "3.69 | 2.76 | – | 2.612"]}, "host_crystal": {"primitive_cell_Å": ["3.0779 0.0000 0.0000", "-1.5390 2.6655 0.0000", "0.0000 0.0000 10.0772"], "supercell_matrix": [[0, 4, 0], [2, -1, -1], [-5, -2, 0]], "nearest_image_Å": 12.3, "means_over_directions_in_r²SCAN": {"optical_permittivity": 6.64, "static_permittivity": 10.0, "mean_longitudinal_optical_phonon_meV": 121}, "masses_of_one_band_and_valley_in_HSE06": {"electron": {"density_of_states": 0.35, "harmonic_mean": 0.34}, "hole": {"density_of_states": 1.6, "harmonic_mean": 0.68}}}, "notes_on_the_results": {"notes_with_values_in_HSE06_unless_they_name_another_method": ["In HSE06 and r²SCAN the carrier changes its orbital on the defect between the minima. The curves keep to one orbital, so barriers beyond that change are less sure."]}, "run_times": ["HSE06 relaxation and search for lower electronic states in our DFT code (159 atoms): 31 s on one H100.", "HSE06 relaxation and search for lower electronic states in our DFT code, 2 runs (159 atoms): 24 to 28 s each on one H200.", "HSE06 in our DFT code: both charges' relaxations, the points of both curves, and the searches for lower electronic states (159 atoms): 231 s on one H200.", "HSE06 relaxation of the perfect supercell, and band edges in the primitive cell, in our DFT code (160 atoms): 17 s on one H200.", "HSE06 electron–phonon couplings with the band edges in our DFT code (159 atoms): 133 s on one H200.", "DD-r²SCAN in our DFT code: both charges' relaxations, the points of both curves, and the searches for lower electronic states (159 atoms): 260 s on one H200.", "DD-r²SCAN relaxation of the perfect supercell, and band edges in the primitive cell, in our DFT code (160 atoms): 22 s on one H200.", "HISS in our DFT code: both charges' relaxations, the points of both curves, and the searches for lower electronic states (159 atoms): 245 s on one H200.", "HISS relaxation of the perfect supercell, and band edges in the primitive cell, in our DFT code (160 atoms): 24 s on one H200.", "r²SCAN in our DFT code: both charges' relaxations, the points of both curves, and the searches for lower electronic states (159 atoms): 1,229 s on 32 vCPUs (AMD EPYC).", "r²SCAN relaxation of the perfect supercell, and band edges in the primitive cell, in our DFT code (160 atoms): 27 s on 32 vCPUs (AMD EPYC)."]}